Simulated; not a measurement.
{"formula": "Pu2O3", "space_group": "P-3m1", "property": "band gap", "method": {"name": "HSE06, without phonons or spin–orbit coupling", "program": "dft", "known_error": "We have no test on such magnets, and in our tests on four magnetic dioxides of actinides HSE06 missed the measured gap by 0.3 eV on average."}, "notes": ["Spin–orbit coupling, which is left out, splits a partly filled f shell, and may change this gap markedly.", "The remaining notes are on the crystal's structure and ground state.", "A real form can lie above another if it is made at high pressure or temperature. DFT can also misrank two forms, as r²SCAN puts rutile above anatase, and hcp Co above bcc.", "A partly filled 5f shell has several states in r²SCAN, and a calculation can end in one that is up to 0.1 eV per atom above the lowest, with another gap and another ranking of the magnetic orders.", "r²SCAN puts the filled 5f levels of plutonium too high and the empty ones too low, so the real gap may be much wider than r²SCAN's, as it was by 1.5 to 2 eV in our tests of three dioxides.", "r²SCAN can choose the wrong magnetic order, or give one to a crystal that really has none."], "caution": "The crystal's structure or ground state is in some doubt; see the notes after the results.", "structure": {"cell": {"a": 3.825, "c": 5.885}, "sites": [["Pu", "2d", "1/3", "2/3", 0.2408], ["O", "1a", 0, 0, 0], ["O", "2d", "1/3", "2/3", 0.6453]], "relaxed_in": "r²SCAN", "starting_structure": "a measured one from the Crystallography Open Database"}, "values": {"band_gap_eV": 2.17, "gap_type": null, "least_direct_gap_eV": null, "band_gap_with_spin_orbit_eV": null}, "ground_state": {"method": "r²SCAN", "program": "dft", "energy_above_hull_meV_per_atom": 54, "band_gap_eV": 0.31, "band_gap_with_spin_orbit_eV": 0.23, "magnetic_order": "ferromagnetic", "kind_of_order_is_decided_in_this_method": false}, "notes_on_the_results": {"notes": ["Whether the gap is direct is left open, since the calculated cell, of 20 atoms, is nearly 4 copies of a smaller one, whose bands it folds together.", "HSE06 with spin–orbit coupling isn't set up here for magnets. The change that the coupling makes in r²SCAN would leave a gap of 2.09 eV, but what it does to this partly filled shell there needn't hold in HSE06.", "The remaining notes are on the crystal's structure and ground state.", "The crystal lies 54 meV per atom above another structure of this formula, one from the Materials Project in space group Ia-3.", "The ground state's moments on plutonium are the spins alone, without the orbital moments that spin–orbit coupling brings. The real moments on plutonium, and their order, may be quite different, or they may vanish.", "A distortion to a lower symmetry strains the crystal by up to 0.4% and shifts atoms by up to 0.03 Å, which is averaged out in the structure that is given."]}, "run_times": {"this_property": ["HSE06 single point with band energies, 2 runs (20 atoms, 36 k-points, bands at 5 k-points, spin-polarised): 14 to 69 min each on 16 vCPUs (AMD EPYC).", "PBEsol+U single point, 2 runs (20 atoms, 15 k-points, spin-polarised): 48 to 56 s each on 4 vCPUs (AMD EPYC).", "PBEsol+U search for the lowest filling of the orbitals (20 atoms, 15 k-points, spin-polarised, light settings): 6.6 min on 4 vCPUs (AMD EPYC).", "Together these used 23 vCPU-hours."]}}